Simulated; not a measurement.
{"film": "amorphous In–Ga–Mg oxide (In:Ga:Mg = 1:1:1)", "defect": "a proton", "series": "Protons in whole cells of amorphous oxides, from film to film", "method": "Plane-wave PAW DFT in our DFT code, at the one k-point (¼, ¼, ¼) and at the film's own fixed lattice. r²SCAN found the structures, with the middle of a smooth cutoff at 330 eV in the searches and then at 540 eV. HSE06, DD-PBE0 and HISS are single points at those structures, at 510 eV. DD-PBE0 has 1/ε∞ = 0.3 of exact exchange, by the film's calculated ε∞, and HISS is a double range-separated hybrid. An even number of electrons was relaxed without spin, and then tested for a lower magnetic state in r²SCAN, but not in the hybrids. \"HSE06, relaxed\" has each structure converged again in HSE06. The search alone was at the k-point (½, ½, ½). A site is named by the metals about its O in the perfect film. The proton was relaxed from three starts on every O, and from more on the lower ones, with no anneal of the film. The hydride was relaxed in holes throughout the cell, and again about the lowest. A minimum or a hop wasn't kept if its atoms that move over 0.5 Å are 20 or more, and form a chain across the cell, and so join their own images. A glass can relax for good when it's disturbed. So at low or limiting minima the defect was undone and the film relaxed, and any gain of over 0.05 eV was added back there, and at each minimum that is nearer to that film than to the first. That test can miss a gain, so a low site may still owe some of its depth to one. It can also find a gain that a form hadn't taken, which puts that form too high. At −1, H was also searched throughout the cell as a hydroxyl beside two electrons that metals trap, mostly by drawing two metals together as the O between them made way, or by making room for a lone pair on any Sn, Sb or Ge. That search was at (¼, ¼, ¼), and passed over any form whose undoing left the glass itself lower. Each such form has its own correction for images. It had no hops, so how fast it arises is unknown. The table's energies are r²SCAN single points at 540 eV on the search's structures. An O's lowest minimum may also be one that the search for hops came upon, and the low sites were searched hardest. The cell's lowest were relaxed again at 540 eV. A formation energy has the Fermi level at the same method's conduction edge, with the atoms at rest, counts O from ½O₂ and H from ½H₂, and has Kumagai and Oba's correction for a charge's images, as the mean over the cell's converged structures at that charge. The level is the Fermi level at which the lowest forms that were found at the two charges tie, wherever they lie in the cell. It's counted from that edge, so one in the gap is negative. Lengths, charges and harmonic wavenumbers are r²SCAN's. A metal counts as bonded to O and to H within 2.65 and 2.45 Å for In, 2.35 and 2.2 Å for Ga and 2.65 and 2.45 Å for Mg. A bond to O is broken or made if it passes that by 0.15 Å on both sides.", "film's_making": "The film is modelled by 6 cubic and periodic cells of 154 atoms, with no surface and no hydrogen of their own. They're fully oxidised (In at +3, Ga at +3, Mg at +2), so no cation dopes them, and they have no carriers. A learned potential cooled each from a melt, at 30 K/ps from 1,900 to 700 K, at no pressure. Its cations began mixed at random, and cells so small can't show whether they would separate. r²SCAN relaxed the cells to zero pressure, though a cube keeps a shear stress, mostly of 1 to 2 GPa, and aged them: it put a vacancy (neutral, and +2) or a proton at each O, or a hydride beside each metal atom, relaxed, undid that and relaxed again, and kept forms that were over 0.04 eV lower with no O–O or metal–metal bond. A wider search can still find lower ones. A sputtered or ALD film isn't made so, and its structure may differ.", "known_errors": "The following tests are of the same methods in amorphous In–Ga–Zn oxides, and not in this film. In six cells of different compositions, r²SCAN's search for the proton went on with more starts at every O and about 70% more hops, which lowered the lowest site in one, by 0.06 eV. An anneal by a learned potential, of 32 ps at up to 900 K, then led to a deeper site in two, by 0.12 and 0.18 eV (9 and 15% of the long-range barrier), or in all six, by up to 0.5, if changes that span the cell count. None of those cells was of lowered density. Some of a site's depth in a hybrid may be a gain of the film's that r²SCAN lacks. The remaining tests were of defects at single sites in such films. Forms in five compositions were relaxed again in cells eight times as large, in r²SCAN at the lower cutoff and with no new search. Some bare vacancies then gave their electrons to the band, and fell by 0.4 to 1.5 eV (30% of r²SCAN's gap or more), so the small cell can hold forms that a film wouldn't. They were all three neutral ones whose filled level lay within 0.3 eV of the conduction edge, three of 13 from there to 0.7, and seven of nine at +1 within 0.6, but none of 13 deeper forms. With electrons kept at the defect, 39 levels moved by 0.05 eV (root mean square; 4% of that gap), and 81 formation energies by 0.06, but 20 others, in which more than five atoms move over 0.5 Å, by 0.18 (15%). At the same structures, 16 r²SCAN levels differed in VASP by 0.04 eV, and 40 formation energies by 0.07 (root mean squares; 3 and 5% of the gap). From each method's conduction edge, 29 levels lay on average 0.57 eV higher in r²SCAN than in the RPA with G₀W₀'s edge, and 0.40 higher in HSE06 (19 and 14% of G₀W₀'s gap). DD-PBE0's and HISS's differed from the RPA's by 2 and 5% of it (root mean squares), though their gaps are 17% wider. Those tests were made before the hydroxyl was searched at −1. With about twice the starts its energy stayed within 0.05 eV at 17 of 24 sites, fell at six, by up to 0.3 eV (about 25% of r²SCAN's gap), and rose at one, by 0.4. A site then also starts from the whole cell's other minima, which lowered about one in eight, by a median of 0.3 eV and up to 1.2. Others may be missed by as much. In cells eight times as large, 20 forms with two electrons trapped beside one H were relaxed again too. Five of the nine whose filled level lay over r²SCAN's conduction edge or within 0.3 eV of it gave them to the band, but none of 11 deeper ones. With their electrons kept, their levels moved by 0.05 eV (root mean square; 3% of r²SCAN's gap). With the hydroxyl, 13 r²SCAN levels differed in VASP by 0.02 eV (2% of the gap), and 11 lay on average 0.57 eV over the RPA's, HSE06's 0.36 over, DD-PBE0's 0.04 under and HISS's 0.06 over (19, 12, 1 and 2% of G₀W₀'s gap). The correction for images puts its whole charge at the H, which by a model of two point charges lowers its level by about 0.02 eV.", "lab_check": "Nothing that this method gives for defects in this film has been checked against measurements. Against six measured amorphous oxides with Sn or Mg, HSE06's gaps were on average 31% too narrow, and HISS's and DD-PBE0's 12 and 15% off (root mean squares). What follows is of the same method in oxides of In, Ga and Zn alone. We found no measured thermodynamic level or formation energy of this defect in an amorphous film, so those and their trends with composition are unchecked. r²SCAN and HSE06 make H a shallow donor in crystalline ZnO, In₂O₃ and β-Ga₂O₃, as H or muonium is observed to be, while DD-PBE0 and HISS put its (+1/−1) level 0.3 eV under β-Ga₂O₃'s conduction edge. In dense amorphous InGaZnO₄ each method makes the lowest H⁺ stabler than the lowest H⁻ up to the conduction edge, in all eight cells, and in HSE06 no neutral atom was stable at any of 58 sites, as measured carriers and muons imply. A hydroxyl beside two trapped electrons, which was searched after that check, is stabler than the cell's lowest H⁺ at the edge in one of them in DD-PBE0 and HISS, and in none in r²SCAN or HSE06. With no bar set, H⁻'s filled level there (at the 50 or so sites where it stood out from the valence band) was on average 27% shallower in HSE06 than a measured state that grows with H but may be OH's, and 3 to 6% deeper in HISS and DD-PBE0. Five of hydrogen's harmonic wavenumbers in crystalline ZnO and In₂O₃ were 5.3% from measured ones in r²SCAN (root mean square, with the stretches' anharmonicity taken out), which just misses our bar of 5%. HSE06's gap of amorphous InGaZnO₄ is 21% under measured ones, and DD-PBE0's and HISS's are 8 to 9% over.", "cell": {"name": "cell 2", "atoms": "In22 Ga22 Mg22 O88", "side_Å": 12.33, "film's_density_g/cm³": 5.2, "defects_per_cm³": "5e+20"}, "table_in_r²SCAN": {"columns": "the O and its metals; and at its lowest minimum, H's distances to that O and to the next in Å, the furthest move of an atom of the film in Å, and the energy. Energies are in eV, over the table's lowest.", "rows": ["66 In2GaMg 1.030 1.62 0.5 1.77", "67 InGaMg2 0.996 1.91 0.6 1.15", "68 In2GaMg 1.023 1.53 0.5 1.14", "69 In3 0.979 1.97 0.3 0.25", "70 Ga2Mg2 0.988 1.75 0.3 1.09", "71 In2GaMg 1.004 1.63 0.4 1.10", "72 InMg3 0.975 1.86 0.5 0.07", "73 InMg3 0.997 1.68 1.1 0.00", "74 GaMg3 0.967 2.18 0.9 0.62", "75 GaMg3 1.007 1.69 1.4 0.75", "76 In3Mg 0.983 2.05 0.8 0.02", "77 InGaMg2 1.007 1.68 0.4 0.95", "78 In2Mg 1.007 1.66 1.3 0.46", "79 InGaMg2 0.974 1.88 0.8 0.48", "80 Ga3 0.985 1.94 0.3 0.37", "81 In2Mg 0.973 2.23 0.2 0.59", "82 In4Mg 1.023 1.44 0.7 0.17", "83 InGaMg 0.995 1.65 0.7 0.53", "84 GaMg3 0.967 2.73 1.4 0.45", "85 Ga2Mg2 1.000 1.66 0.7 0.78", "86 In2GaMg 0.977 2.27 0.4 0.89", "87 Ga3Mg 0.996 1.73 1.4 0.93", "88 In3Mg 1.007 1.61 0.3 1.10", "89 In2Mg2 1.002 1.70 0.9 0.48", "90 In2Ga 0.981 1.95 1.6 0.59", "91 InGa3 0.984 1.87 1.1 0.57", "92 In2GaMg 1.029 1.51 0.5 0.52", "93 In2GaMg 0.976 2.29 0.8 0.98", "94 Ga2Mg 0.971 2.24 0.3 0.87", "95 In2GaMg 0.995 1.71 1.0 0.90", "96 InGa2Mg 0.974 1.69 0.5 1.45", "97 In2Ga 1.014 1.69 0.6 0.65", "98 In2Mg2 0.981 1.75 0.9 0.28", "99 InGa2 0.980 2.01 0.2 0.75", "100 In3Mg 0.989 1.76 0.5 1.12", "101 InGaMg2 1.005 1.71 0.4 1.29", "102 InGaMg 0.981 1.98 1.5 0.77", "104 InGa2Mg 0.986 1.91 0.6 1.01", "105 InGaMg2 0.977 1.84 0.5 1.09", "106 InMg3 0.970 2.47 1.5 0.81", "107 In2Mg2 1.015 1.62 0.4 0.88", "108 In2GaMg 1.004 1.67 0.4 0.82", "109 InGa2 0.996 1.97 0.4 1.10", "110 In3Mg 1.049 1.47 0.6 0.70", "111 In2Mg 0.997 1.80 0.8 0.42", "112 InGaMg 1.015 1.50 0.3 0.02", "113 InGaMg 0.973 2.43 0.2 0.78", "114 In3 0.965 2.39 0.4 0.64", "115 Ga3Mg 1.012 1.55 0.3 1.58", "116 InGaMg2 1.039 1.49 0.9 0.68", "117 Ga3Mg 1.029 1.57 0.7 1.34", "118 InGaMg2 0.980 1.86 0.2 0.72", "119 InMg2 0.969 2.06 1.6 0.19", "120 In2GaMg 0.995 1.74 1.1 0.87", "121 InGaMg 0.991 1.63 1.6 0.08", "122 InGa2Mg 1.017 1.65 0.9 0.50", "123 InGa2 0.993 1.85 0.2 0.82", "124 In3Mg 0.997 1.61 0.8 0.79", "125 In3 0.992 2.00 0.9 0.23", "126 Ga2Mg 1.020 1.58 0.4 0.93", "127 InGa2 1.005 1.78 0.4 1.50", "128 InGa2Mg 0.987 1.97 0.9 1.32", "129 InGa2 0.986 2.08 0.3 1.22", "130 InGa2 0.972 1.98 0.4 0.79", "132 In3Ga 1.049 1.43 0.3 1.11", "133 InMg3 0.982 1.96 1.2 0.82", "134 InGa2Mg 1.016 1.62 0.8 0.91", "135 InMg3 1.049 1.50 0.7 0.85", "137 InGaMg2 0.967 2.27 0.6 0.85", "138 In3Mg 0.994 1.68 0.4 0.43", "139 In2Mg2 1.010 1.53 0.3 0.72", "140 In3Mg 1.008 1.69 0.5 0.50", "141 Ga2Mg2 0.992 1.59 0.5 0.71", "142 InGa2Mg 0.997 1.70 0.4 1.40", "143 In3Mg 0.971 2.60 0.4 0.70", "144 Ga2Mg 0.980 2.18 0.3 1.11", "145 In2GaMg 0.984 2.18 0.3 1.40", "146 In2GaMg 0.980 1.83 0.6 0.83", "147 GaMg3 0.995 1.78 0.4 0.46", "148 In3Mg 0.994 1.90 0.5 0.90", "149 InGaMg2 1.002 1.66 0.5 0.55", "150 In2Mg2 0.983 1.95 0.8 0.36", "152 InGaMg 1.054 1.40 0.4 0.39"], "mean_eV": 0.77, "standard_deviation_eV": 0.38, "mean_by_metals_eV": {"In3": "0.38 at 3 sites", "InGaMg": "0.43 at 6 sites", "In2Mg": "0.49 at 3 sites", "InMg3": "0.51 at 5 sites", "In2Mg2": "0.54 at 5 sites", "GaMg3": "0.57 at 4 sites", "In3Mg": "0.70 at 9 sites", "Ga2Mg2": "0.86 at 3 sites", "InGaMg2": "0.86 at 9 sites", "Ga2Mg": "0.97 at 3 sites", "In2GaMg": "1.02 at 11 sites", "InGa2": "1.03 at 6 sites", "InGa2Mg": "1.10 at 6 sites", "Ga3Mg": "1.28 at 3 sites"}}, "O_on_which_no_minimum_was_kept": {"Ga3Mg": 2, "InGa2Mg": 1, "InGa3": 1, "Ga2Mg": 1}, "cell's_gap_eV": {"r²SCAN": 2.02, "HSE06": 3.05, "DD-PBE0": 4.24, "HISS": 4.02, "HSE06, relaxed": 3.1}, "lowest_at_charge_+1": [{"site": "O 73 (InMg3)", "its_metals_in_the_perfect_film_(and_how_many_O_each_has)": "Mg at 1.99 Å (4 O), Mg at 2.00 Å (5 O), Mg at 2.07 Å (5 O), In at 2.16 Å (5 O)", "hydrogen_is": "a hydroxyl", "hydrogen": [{"nearest_O_Å": 0.997, "next_O_Å": 1.68, "between_those_O_Å": 2.64, "nearest_O's_metals": "Mg at 2.00 Å (5 O), In at 2.21 Å (5 O), Mg at 2.27 Å (5 O)", "Bader_charge_e": 0.6}], "H's_wavenumbers_cm⁻¹": [3071, 1145, 945], "film's_change": {"furthest_move": "Mg by 1.09 Å", "move_over_0.5_Å": "2 Mg, 1 In and 1 O", "bonds_broken": "1 In–O and 1 Mg–O", "bonds_made": "1 In–O and 2 Mg–O"}, "atoms_within_3.5_Å_xyz": "H 0.00 0.00 0.00; O -0.41 -0.74 -0.53; O 1.02 0.88 1.00; Mg 0.48 -2.27 0.41; Mg -0.61 1.83 1.46; In 0.97 -0.77 -2.25; O 1.17 1.30 -2.15; O -1.66 2.24 -0.24; O -0.05 -1.65 2.37; In 2.04 2.09 -0.37; Mg -2.46 -1.64 -0.10; Mg 1.35 -0.07 2.70; In -0.58 2.55 -2.15; O -3.25 -0.17 -1.13; O -1.51 0.95 2.95; O 1.25 -2.80 -1.63", "formation_energy_eV": {"r²SCAN": -0.57, "HSE06": -0.48, "DD-PBE0": -0.02, "HISS": -0.17, "HSE06, relaxed": -0.45}}, {"site": "O 73 (InMg3)", "its_metals_in_the_perfect_film_(and_how_many_O_each_has)": "Mg at 1.99 Å (4 O), Mg at 2.00 Å (5 O), Mg at 2.07 Å (5 O), In at 2.16 Å (5 O)", "hydrogen_is": "a hydroxyl", "hydrogen": [{"nearest_O_Å": 1.004, "next_O_Å": 1.62, "between_those_O_Å": 2.61, "nearest_O's_metals": "Mg at 1.99 Å (5 O), In at 2.18 Å (5 O), Mg at 2.26 Å (5 O)", "Bader_charge_e": 0.6}], "H's_wavenumbers_cm⁻¹": [2944, 1181, 996], "film's_change": {"furthest_move": "Mg by 1.12 Å", "move_over_0.5_Å": "1 Mg", "bonds_broken": "1 Mg–O", "bonds_made": "1 Mg–O"}, "atoms_within_3.5_Å_xyz": "H 0.00 0.00 0.00; O -0.44 -0.74 -0.52; O 1.00 0.92 0.89; Mg 0.44 -2.30 0.36; Mg -0.64 1.86 1.33; In 0.93 -0.76 -2.23; O -1.69 2.24 -0.36; O -0.06 -1.67 2.28; O 1.12 1.30 -2.26; Mg 1.30 -0.05 2.58; In 2.01 2.13 -0.51; Mg -2.48 -1.65 -0.21; O -1.53 0.91 2.79; In -0.64 2.56 -2.29", "formation_energy_eV": {"r²SCAN": -0.56, "HSE06": -0.43, "DD-PBE0": 0.04, "HISS": -0.08, "HSE06, relaxed": -0.45}, "notes": ["Converging it again in HSE06 moved an atom by 0.6 Å, to the same structure as another site, so the two count once in relaxed HSE06."]}, {"site": "O 76 (In3Mg)", "its_metals_in_the_perfect_film_(and_how_many_O_each_has)": "Mg at 2.03 Å (5 O), In at 2.09 Å (5 O), In at 2.22 Å (5 O), In at 2.37 Å (5 O)", "hydrogen_is": "a hydroxyl", "hydrogen": [{"nearest_O_Å": 0.982, "next_O_Å": 2.05, "between_those_O_Å": 2.99, "nearest_O's_metals": "Mg at 2.09 Å (5 O), In at 2.13 Å (5 O), In at 2.36 Å (5 O)", "Bader_charge_e": 0.6}], "H's_wavenumbers_cm⁻¹": [3416, 1091, 788], "film's_change": {"furthest_move": "In by 0.76 Å", "move_over_0.5_Å": "1 In and 1 Mg", "bonds_broken": "1 In–O and 1 Mg–O", "bonds_made": "1 In–O and 1 Mg–O"}, "atoms_within_3.5_Å_xyz": "H 0.00 0.00 0.00; O 0.08 0.63 -0.75; O -0.33 -1.72 1.06; In -1.53 1.93 -0.26; O -2.01 0.75 1.46; Mg -0.75 0.04 -2.58; In 0.63 -2.51 -0.73; In 2.28 0.48 -1.60; O -0.81 -1.83 -2.05; O 2.37 -1.51 -1.01; O 1.05 0.48 2.84; O 2.85 1.19 0.27; O 0.10 2.94 1.12; In -2.46 -1.36 1.58; O -2.54 0.86 -1.98; In 0.75 -1.59 2.86; In -0.69 1.76 2.77; Ga 1.92 2.67 0.93", "formation_energy_eV": {"r²SCAN": -0.55, "HSE06": -0.39, "DD-PBE0": 0.08, "HISS": -0.06, "HSE06, relaxed": -0.36}}, {"site": "O 72 (InMg3)", "its_metals_in_the_perfect_film_(and_how_many_O_each_has)": "Mg at 1.98 Å (5 O), Mg at 1.99 Å (5 O), In at 2.16 Å (6 O), Mg at 2.33 Å (5 O)", "hydrogen_is": "a hydroxyl", "hydrogen": [{"nearest_O_Å": 0.975, "next_O_Å": 1.86, "between_those_O_Å": 2.77, "nearest_O's_metals": "Mg at 2.00 Å (5 O), Mg at 2.01 Å (5 O), In at 2.22 Å (6 O)", "Bader_charge_e": 0.58}], "H's_wavenumbers_cm⁻¹": [3493, 984, 802], "film's_change": {"furthest_move": "O by 0.48 Å", "bonds_broken": "1 In–O and 1 Mg–O"}, "atoms_within_3.5_Å_xyz": "H 0.00 0.00 0.00; O 0.29 0.48 -0.80; O -1.28 -0.76 1.11; Mg 0.49 -1.27 1.97; Mg -1.21 1.75 -1.20; O 2.09 -0.06 1.27; Mg -2.21 -0.92 -0.64; Mg 0.36 -0.57 -2.50; In 2.51 0.43 -0.81; Ga -1.56 0.88 1.99; O -0.92 -1.86 -1.82; O -1.49 2.29 0.76; O -0.02 0.75 3.01; Ga 1.61 1.31 2.37; O -2.82 0.63 -1.70; O 0.48 -3.16 1.27; O -0.37 1.20 -3.26", "formation_energy_eV": {"r²SCAN": -0.5, "HSE06": -0.43, "DD-PBE0": 0.01, "HISS": -0.19, "HSE06, relaxed": -0.41}}, {"site": "O 121 (InGaMg)", "its_metals_in_the_perfect_film_(and_how_many_O_each_has)": "Ga at 1.77 Å (4 O), Mg at 2.03 Å (5 O), In at 2.13 Å (6 O)", "hydrogen_is": "a hydroxyl", "hydrogen": [{"nearest_O_Å": 0.991, "next_O_Å": 1.63, "between_those_O_Å": 2.57, "nearest_O's_metals": "Ga at 1.98 Å (6 O), Mg at 2.29 Å (6 O), In at 2.29 Å (6 O)", "Bader_charge_e": 0.61}], "H's_wavenumbers_cm⁻¹": [3162, 1158, 973], "film's_change": {"furthest_move": "Ga by 1.61 Å", "move_over_0.5_Å": "1 Ga and 1 O", "bonds_broken": "1 Ga–O and 1 Mg–O", "bonds_made": "3 Ga–O and 1 Mg–O"}, "atoms_within_3.5_Å_xyz": "H 0.00 0.00 0.00; O -0.22 -0.68 0.69; O 0.74 0.65 -1.30; Mg 2.48 0.20 -0.47; Ga -0.21 -0.04 2.56; In 0.09 -2.62 -0.49; O -0.92 1.75 1.82; O -1.53 -1.63 -1.49; Mg -2.39 -1.33 0.43; Ga 0.58 2.50 -1.22; Ga -2.15 1.87 0.34; In -0.40 -0.41 -2.82; O -3.10 0.44 -0.29; O -1.24 2.87 -0.88; O 1.39 1.09 2.96", "formation_energy_eV": {"r²SCAN": -0.49, "HSE06": -0.24, "DD-PBE0": 0.28, "HISS": 0.26, "HSE06, relaxed": -0.21}}], "lowest_H⁻_at_charge_−1,_from_134_starts": [{"hydrogen_is": "H on metal", "hydrogen": [{"nearest_O_Å": 2.658, "its_metals": "In at 1.91 Å (5 O), In at 1.95 Å (5 O)", "Bader_charge_e": -0.49}], "H's_wavenumbers_cm⁻¹": [1473, 859, 702], "film's_change": {"furthest_move": "O by 0.45 Å"}, "atoms_within_3.5_Å_xyz": "H 0.00 0.00 0.00; In -1.42 -0.47 1.19; In 1.85 0.60 -0.02; Mg -1.09 2.28 -0.37; O 0.05 -2.12 1.61; O 0.91 2.44 -0.58; O 1.53 0.94 1.98; O -2.50 1.00 0.13; O -0.06 -2.08 -1.94; O 1.88 0.14 -2.20; O -1.10 1.44 -2.31; O -2.38 -1.70 -0.35; O 2.61 -1.56 -0.29; Ga 1.73 -1.71 -1.97; Mg -2.67 0.21 -1.69; In 1.09 -0.77 3.01; Mg 0.82 1.80 -2.67; O -0.91 -0.12 3.26; In -0.98 -3.30 0.16", "formation_energy_eV": {"r²SCAN": 0.61, "HSE06": 0.5, "DD-PBE0": 0.01, "HISS": 0.13, "HSE06, relaxed": 0.47}}, {"hydrogen_is": "H on metal", "hydrogen": [{"nearest_O_Å": 2.484, "its_metals": "In at 2.02 Å (5 O), In at 2.04 Å (4 O), Mg at 2.28 Å (4 O)", "Bader_charge_e": -0.53}], "H's_wavenumbers_cm⁻¹": [1171, 921, 675], "film's_change": {"furthest_move": "O by 0.78 Å", "move_over_0.5_Å": "1 O and 1 Mg", "bonds_broken": "1 Mg–O", "bonds_made": "1 Mg–O"}, "atoms_within_3.5_Å_xyz": "H 0.00 0.00 0.00; In 0.41 -1.98 0.13; In -0.84 1.78 0.50; Mg -0.90 -0.09 -2.09; O -2.17 0.84 -0.88; O 0.86 1.57 1.92; O 2.38 0.34 -1.16; O -0.69 -2.05 -1.70; O 1.16 -1.43 2.05; Ga 0.29 0.03 2.78; O -1.68 -2.26 0.88; In 2.39 1.85 0.28; O 0.21 1.64 -2.72; O -1.55 0.25 2.82; O 0.66 3.16 -0.19; O 2.64 -2.23 -0.17", "formation_energy_eV": {"r²SCAN": 0.66, "HSE06": 0.51, "DD-PBE0": 0.01, "HISS": 0.13, "HSE06, relaxed": 0.48}}], "level_(+1/−1)_with_H⁻_alone_at_−1,_from_the_conduction_edge_eV": {"r²SCAN": 0.59, "HSE06": 0.49, "DD-PBE0": 0.01, "HISS": 0.16, "HSE06, relaxed": 0.46}, "methods_agree_on_its_sign": true, "lowest_hydroxyls_beside_two_trapped_electrons_at_charge_−1,_from_231_starts": [{"hydrogen_is": "a hydroxyl", "hydrogen": [{"nearest_O_Å": 0.98, "next_O_Å": 1.8, "between_those_O_Å": 2.75, "nearest_O's_metals": "Mg at 2.07 Å (5 O), Mg at 2.08 Å (6 O), In at 2.27 Å (6 O)", "Bader_charge_e": 0.58}], "trapped_electrons": {"of_the_highest_filled_level": "Ga with 3 O has 20% (and gains 0.70 e), Ga with 3 O has 15% (and gains 0.53 e)", "closest_of_those_metals": "Ga–Ga at 2.45 Å, against 2.98 in the perfect film"}, "H's_wavenumbers_cm⁻¹": [3375, 1045, 893], "film's_change": {"furthest_move": "O by 1.91 Å", "move_over_0.5_Å": "10 O, 5 Mg, 2 Ga and 1 In", "bonds_broken": "2 In–O, 3 Ga–O and 5 Mg–O", "bonds_made": "2 In–O, 2 Ga–O and 4 Mg–O"}, "atoms_within_3.5_Å_xyz": "H 0.00 0.00 0.00; O -0.10 -0.64 -0.73; O 0.19 0.74 1.62; Ga -1.53 1.93 0.09; Mg -1.95 -1.53 -0.48; Mg 1.78 -1.45 -1.09; O -2.51 0.37 0.47; Mg -1.48 -0.21 2.27; In 1.73 -0.56 2.08; Ga 0.42 2.60 -1.26; In 0.03 -0.08 -2.93; O 1.65 -2.32 0.79; O -1.54 -2.11 1.52; O 2.05 -0.04 -2.45; O 3.19 -0.11 0.35; O 2.26 2.26 -1.07; Mg 0.42 2.74 2.04; O -2.08 0.06 -2.75; O 0.62 -2.37 -2.44", "formation_energy_eV": {"r²SCAN": -0.02, "HSE06": -0.15, "DD-PBE0": -0.61, "HISS": -0.4, "HSE06, relaxed": -0.22}, "notes": ["It came from the search at a single site, whose runs are in that one's record.", "The film doesn't go back once this form is undone, but in r²SCAN stays 0.40 eV over where it began, which could hide a gain of its own."]}, {"hydrogen_is": "a hydroxyl", "hydrogen": [{"nearest_O_Å": 0.969, "next_O_Å": 2.06, "between_those_O_Å": 2.65, "nearest_O's_metals": "Mg at 2.10 Å (5 O), In at 2.17 Å (6 O), In at 2.24 Å (4 O)", "Bader_charge_e": 0.56}], "trapped_electrons": {"of_the_highest_filled_level": "In with 5 O has 24% (and gains 0.77 e), In with 4 O has 12% (and gains 0.32 e)", "closest_of_those_metals": "In–In at 2.86 Å, against 3.12 in the perfect film"}, "H's_wavenumbers_cm⁻¹": [3636, 918, 687], "film's_change": {"furthest_move": "O by 1.07 Å", "move_over_0.5_Å": "3 O", "bonds_broken": "2 In–O", "bonds_made": "1 In–O and 1 Mg–O"}, "atoms_within_3.5_Å_xyz": "H 0.00 0.00 0.00; O -0.19 -0.54 -0.78; O -1.57 0.37 1.29; Mg -2.25 -0.50 -0.39; In 1.30 0.52 -2.06; In 2.40 0.90 0.55; Ga -0.54 -0.48 2.54; In 0.14 -2.65 -0.36; O -0.55 -2.19 1.80; O 1.17 0.19 2.68; O 0.09 2.17 -2.41; O -2.12 -2.54 -0.25; Ga -1.99 2.08 1.76; O -1.64 2.98 0.17; O 1.35 2.96 1.12; O -2.41 -0.26 -2.47", "formation_energy_eV": {"r²SCAN": 0.62, "HSE06": 0.39, "DD-PBE0": -0.08, "HISS": 0.16, "HSE06, relaxed": 0.36}}, {"hydrogen_is": "a hydroxyl", "hydrogen": [{"nearest_O_Å": 0.998, "next_O_Å": 1.66, "between_those_O_Å": 2.66, "nearest_O's_metals": "Ga at 2.01 Å (4 O), Mg at 2.05 Å (5 O), In at 2.34 Å (6 O)", "Bader_charge_e": 0.6}], "trapped_electrons": {"of_the_highest_filled_level": "In with 5 O has 16% (and gains 0.63 e), Ga with 4 O has 10% (and gains 0.29 e), Ga with 4 O has 8% (and gains 0.27 e)", "closest_of_those_metals": "In–Ga at 2.72 Å, against 3.05 in the perfect film"}, "H's_wavenumbers_cm⁻¹": [3032, 1296, 1040], "film's_change": {"furthest_move": "O by 1.33 Å", "move_over_0.5_Å": "1 O", "bonds_broken": "1 In–O", "bonds_made": "1 Ga–O and 1 Mg–O"}, "atoms_within_3.5_Å_xyz": "H 0.00 0.00 0.00; O 0.32 -0.63 -0.70; O -0.49 1.05 1.19; Mg 0.00 -2.33 0.39; Ga 2.15 0.16 -0.97; O -1.94 -1.37 0.64; Ga 1.41 1.08 1.74; In -1.89 -0.89 -1.43; Ga -1.47 2.14 0.01; O -1.79 1.25 -1.60; O 1.68 -0.80 1.98; Ga -2.38 0.11 1.67; In 1.47 2.75 -0.47; O 3.15 -1.28 -0.39", "formation_energy_eV": {"r²SCAN": 0.73, "HSE06": 0.49, "DD-PBE0": 0.05, "HISS": 0.34, "HSE06, relaxed": 0.45}}, {"hydrogen_is": "a hydroxyl", "hydrogen": [{"nearest_O_Å": 1.0, "next_O_Å": 1.58, "between_those_O_Å": 2.56, "nearest_O's_metals": "Mg at 1.95 Å (5 O), Mg at 2.03 Å (5 O), In at 2.35 Å (4 O)", "Bader_charge_e": 0.62}], "trapped_electrons": {"of_the_highest_filled_level": "Ga with 3 O has 23% (and gains 0.77 e), In with 4 O has 13% (and gains 0.42 e)", "closest_of_those_metals": "Ga–In at 2.64 Å, against 3.29 in the perfect film"}, "H's_wavenumbers_cm⁻¹": [2944, 1144, 1000], "film's_change": {"furthest_move": "O by 1.67 Å", "move_over_0.5_Å": "7 O, 5 Mg, 2 In and 2 Ga", "bonds_broken": "2 In–O, 3 Ga–O and 5 Mg–O", "bonds_made": "2 In–O and 6 Mg–O"}, "atoms_within_3.5_Å_xyz": "H 0.00 0.00 0.00; O -0.37 0.37 -0.85; O 0.83 -0.39 1.28; In 1.88 0.65 -1.47; Mg -0.66 -1.64 1.80; Ga 0.38 1.08 2.25; Mg -0.66 -0.63 -2.49; Mg -1.79 1.81 -1.06; O 1.81 -2.33 -0.24; Mg 2.74 -1.25 1.02; O -1.27 0.55 2.92; O 1.32 -0.84 -2.84; O 0.65 2.75 1.61; O -2.69 -1.36 1.30; Ga 1.92 2.67 0.23; O -2.16 -1.71 -1.82; O -3.02 1.41 0.47; O -0.32 3.20 -1.13; Ga -2.83 0.39 2.00", "formation_energy_eV": {"r²SCAN": 0.75, "HSE06": 0.63, "DD-PBE0": 0.2, "HISS": 0.48, "HSE06, relaxed": 0.58}, "notes": ["The film doesn't go back once this form is undone, but in r²SCAN stays 0.10 eV over where it began, which could hide a gain of its own."]}], "that_level_with_the_lower_of_H⁻_and_a_hydroxyl_beside_two_trapped_electrons_eV": {"r²SCAN": 0.27, "HSE06": 0.17, "DD-PBE0": -0.3, "HISS": -0.11, "HSE06, relaxed": 0.12}, "methods_agree_on_that_one's_sign": false, "notes": ["The defect was undone at 72 minima of charge +1, and the film gained under 0.05 eV at each."], "run_times": ["rough r²SCAN relaxations of a search, in our DFT code, 131 runs (154 to 155 atoms): 49 to 1,779 s each on 4 vCPUs (AMD EPYC, Intel Xeon).", "r²SCAN single points at the search's sites, with the search for lower states, in our DFT code, 3 runs (155 atoms): 15 to 89 s each on one H100.", "r²SCAN single points at the search's sites, with the search for lower states, in our DFT code, 2 runs (155 atoms): 908 to 8,457 s each on 8 vCPUs (AMD EPYC, Intel Xeon).", "r²SCAN relaxation and single point, in our DFT code, 13 runs (154 to 155 atoms): 189 to 635 s each on 8 vCPUs (AMD EPYC, Intel Xeon).", "single points in HSE06, DD-PBE0, HISS, with the search for lower states, in our DFT code, 27 runs (154 to 155 atoms): 36 to 62 s each on one H100.", "HSE06 relaxation and single point, in our DFT code, 12 runs (154 to 155 atoms): 21 to 28 s each on one H100.", "single points in r²SCAN, HSE06, DD-PBE0, HISS, with the search for lower states, in our DFT code (154 atoms): 100 s on one H100.", "single points in HSE06, with the search for lower states, in our DFT code (154 atoms): 32 s on one H100.", "the whole cell's rough r²SCAN force constants, by finite differences, in our DFT code, 5 runs (155 atoms): 1,818 to 3,438 s each on 16 vCPUs (AMD EPYC, Intel Xeon).", "the whole cell's rough r²SCAN force constants, by finite differences, in our DFT code, 16 runs (155 atoms): 120 to 185 s each on one H100.", "r²SCAN saddle search and single point, in our DFT code, 15 runs (155 atoms): 154 to 580 s each on 8 vCPUs (AMD EPYC, Intel Xeon).", "HSE06 saddle search and single point, in our DFT code, 14 runs (155 atoms): 24 to 35 s each on one H100.", "HSE06 saddle search and single point, in our DFT code (155 atoms): 657 s on 16 vCPUs (Intel Xeon).", "the molecule H₂ in each method, in our DFT code (2 atoms): 104 s on 8 vCPUs (AMD EPYC).", "r²SCAN force constants by finite differences, in our DFT code, 11 runs (155 atoms): 134 to 722 s each on 8 vCPUs (AMD EPYC, Intel Xeon)."]}